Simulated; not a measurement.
{"title": "SbCl₃(g) → SbCl₂* + Cl*, at two bonded surface atoms (bare Ge and bare Ge) on otherwise H-covered Ge(110)", "sort": "dissociative adsorption", "process": "epitaxy on Ge from the vapour, or its doping, pretreatment or contamination", "equation": "SbCl₃(g) → SbCl₂* + Cl*", "surface": "H-covered Ge(110): unreconstructed. Each dangling bond bears H, except at the reacting site. The site is two bonded surface atoms (Ge and Ge), which are bare. What it costs to uncover a site isn't counted. In the equation, * marks a group on the surface.", "molecules": ["antimony trichloride"], "series": [{"series": "dissociative adsorption, as the reaction changes (crystal: Ge; face: (110); cover of the other sites: H; at two bonded surface atoms (bare Ge and bare Ge))", "what_changes": "the reaction", "here": "SbCl₃(g) → SbCl₂* + Cl*"}, {"series": "dissociative adsorption, as the crystal changes (reaction: SbCl₃(g) → SbCl₂* + Cl*; face: (110); cover of the other sites: H; site: two bonded surface atoms)", "what_changes": "the crystal", "here": "Ge, at two bonded surface atoms (bare Ge and bare Ge)"}, {"series": "dissociative adsorption, as the face changes (reaction: SbCl₃(g) → SbCl₂* + Cl*; crystal: Ge; cover of the other sites: H)", "what_changes": "the face", "here": "(110), at two bonded surface atoms (bare Ge and bare Ge)"}], "method": {"slab": "The slab has 5 atomic layers, and was built at the bulk's r²SCAN+rVV10 lattice constants. Its lowest layer is held, as is the underside's ending of H. The top's reconstruction and cover were chosen, and weren't tested against others. For this record DFT relaxed all but the 24 held atoms of the slab's 82 (Ge₆₀H₂₂), in a periodic cell of 12.00 by 11.31 Å at 90° (1.36 nm²) that is 27.5 Å high.", "dft": "Plane-wave PAW DFT in our DFT code, with a cutoff of 510 eV (around which the plane waves fade out), a 2×2 mesh of k-points shifted from Γ by 0.5 and 0.5 of a step, Gaussian smearing of 0.02 eV and a dipole correction. Each gas is one molecule in a box, at the same cutoff. Structures were converged on r²SCAN+rVV10's own forces, to 0.03 eV/Å unless a doubt says otherwise, by our optimiser, in which a learned potential only chooses the next point. Each energy is then a single point with a search for lower electronic states, magnetic ones included. The values in HSE06-D3(BJ), rev-vdW-DF2 and RPBE are such single points on r²SCAN+rVV10's structures, and not those methods' own minima or saddles. RPBE has no dispersion term, so can put a state that dispersion binds, as it does a large adsorbed molecule, far too high.", "search": "Paths were searched with the potential PET-MAD (PET-MAD-S 1.6, learned from r²SCAN without spin), with D3(BJ) added. From 2 choices of reacting atoms it relaxed 112 poses with the bonds half made, tried to climb from 18 of them to saddles, and drove the bonds from 10 other starts, and found 9 paths, repeats included. One of the lowest paths was then tried in DFT. A lower path, or another reaction altogether, may exist. Any barrier between the gas and the path's start wasn't searched for in DFT.", "clusters": "A value “on a cluster” is the slab's in HSE06-D3(BJ), plus the named method's less HSE06-D3(BJ)'s on H12Cl3Ge6Sb, which is cut from each structure around the reacting atoms, with H on its 10 cut bonds. A gas is its own cluster. Those runs are our DFT code's, all-electron and scalar-relativistic, with the functionals in x2c-TZVPPall with added diffuse functions, and with no counterpoise correction. Whatever the cluster leaves out, such as most of a molecule's binding by dispersion, stays the hybrid's. As a test of the cut, the change from r²SCAN+rVV10 to HSE06-D3(BJ) in the reaction energy differs by 0.14 eV between cluster and slab, or 7% of that value.", "zero_point_terms": "They are harmonic, from the vibrations of 12 atoms at and around the reacting bonds, with all the others held. Each is for r²SCAN+rVV10's own states, and needn't suit a method whose value is between others.", "warnings": "The optimiser's points go through the program's interface for dynamics, which can warn of a trajectory's energy whenever the search jumps to an unrelated structure. A real change of electronic state at a given structure shows against its single point, and is then listed as a doubt."}, "known_errors": ["This sort of step missed our check against measurements. Against 3 measured activation energies of hydrides' and HCl's sticking on Si(001) and Ge(001), with zero-point terms added and the lowest of our mechanisms for each, r²SCAN+rVV10 was off by 0.33 eV on average (98% of their mean size), and too low in each. On the same structures the error was 0.26 eV (77%) in HSE06-D3(BJ), 0.21 eV (62%) in rev-vdW-DF2, 0.19 eV (57%) in RPBE. An apparent activation energy of sticking is only a rough measure of the saddle's energy from the gas.", "In 94 random steps of this kind, a second search with two to four times the tries found a path more than 0.1 eV lower, or one with no barrier, in 6, where barriers averaged 1.0 eV. Six slower ones hadn't ended, and neither search can find a mechanism that wasn't among its routes.", "On our structures, mostly of non-metals, VASP's single points repeated 133 of r²SCAN+rVV10's barriers to 0.008 eV on average (1% of their mean size), and 159 reaction energies to 0.012 eV (1%). A finer k-mesh moved such values by under 0.01 eV on average (under 1%), and by 0.17 eV at most.", "Energies are electronic ones, extrapolated to no smearing, with no zero-point, thermal or entropy terms and no spin–orbit coupling. They hold for this slab and coverage, and the slab's size wasn't varied for this case."], "reacting_bonds": {"site_and_mechanism": "SbCl₂ goes to a surface Ge atom and Cl to the other", "bonds_to_form": ["Sb83–Ge8", "Cl84–Ge4"], "bonds_to_break": ["Sb83–Cl84"]}, "outcome": "No barrier was found along this path. DFT followed it downhill to the reacted state. It starts 0.28 eV below the reactants apart, with the gas's nearest atom 4.0 Å from one of the surface's. The gas can also stay whole, as the adsorbed complex, and the barrier from that is unknown.", "values": [{"quantity": "barrier from the path's start to its end", "definition": "No saddle was found, in r²SCAN+rVV10. The other methods didn't test that.", "eV": {"r²SCAN+rVV10": 0.0}}, {"quantity": "adsorption energy", "definition": "The energy of the adsorbed complex less that of the reactants apart. It's negative where the gas binds, before it reacts. Only places near the reacting sites were searched.", "eV": {"r²SCAN+rVV10": -0.57, "HSE06-D3(BJ)": -0.77, "rev-vdW-DF2": -0.5, "RPBE": 0.29, "ωB97M-V on a cluster": -0.65}, "agreement": "The slab's 3 methods with dispersion agree on the sign, and span 0.27 eV, or 47% of r²SCAN+rVV10's value. RPBE, without dispersion, has the opposite sign to r²SCAN+rVV10.", "zero_point_term_to_add_eV": {"r²SCAN+rVV10": 0.01}}, {"quantity": "reaction energy", "definition": "The energy of the path's end less that of the reactants apart. It's negative where the step releases energy. The product is the minimum in which this path ends, and may not be the lowest.", "eV": {"r²SCAN+rVV10": -2.04, "HSE06-D3(BJ)": -2.31, "rev-vdW-DF2": -1.66, "RPBE": -0.78, "ωB97M-V on a cluster": -2.22}, "agreement": "The slab's 3 methods with dispersion agree on the sign, and span 0.65 eV, or 32% of r²SCAN+rVV10's value. RPBE, without dispersion, has the same sign as r²SCAN+rVV10.", "zero_point_term_to_add_eV": {"r²SCAN+rVV10": 0.03}}, {"quantity": "reaction energy to the lowest product found", "definition": "The same equation's energy, to the lowest product of a separate search over sites and conformers, which a learned potential proposed and DFT relaxed. No path to that product was calculated. This case's series take this value. Its route or site, before it relaxed: SbCl₂ goes to a surface Ge atom and Cl to the other. In it Ge4 is bonded to Ge7, Ge8, Ge16 and Sb83; Ge8 is bonded to Cl84, Ge5, Ge4 and Ge20; Sb83 is bonded to Cl85, Cl86 and Ge4; Cl84 is bonded to Ge8.", "eV": {"r²SCAN+rVV10": -2.17, "HSE06-D3(BJ)": -2.47, "rev-vdW-DF2": -1.79, "RPBE": -0.86}, "agreement": "The slab's 3 methods with dispersion agree on the sign, and span 0.68 eV, or 31% of r²SCAN+rVV10's value. RPBE, without dispersion, has the same sign as r²SCAN+rVV10."}], "states": {"about": "All of these are r²SCAN+rVV10's, unless a key names another method. An atom's number is its place in the cell, and a bonded neighbour is any atom within about 1.3 times the sum of the covalent radii, which at a saddle can be a mere contact. Energies count from the surface before the step, with any arriving gas far away. Stiff vibrations are the harmonic ones above 1300 cm⁻¹, of the atoms around the reacting bonds alone. Bader's charges are left out where their basins were doubtful, and on a slab with covalent bonds between like atoms, where their signs can mislead. Löwdin's are on another scale, and are too positive by the electrons that their orbitals miss, as their mean shows. A slab's gap and edges are those of the whole thin slab at its k-points, surface states and underside included, so they aren't the material's own. Those points omit Γ, so they can overstate even the slab's gap, and serve only to compare states. Where a molecule has no bound empty level, its LUMO is a state of its box. The dipole is the whole cell's, and is positive where its positive end is on top.", "in_order": [{"state": "the surface before the step", "is": "a minimum", "stiff_vibrations_per_cm": [2015, 2043], "bonded_neighbours_Å": {"Ge4": "Ge8 2.43, Ge7 2.43, Ge16 2.43", "Ge8": "Ge4 2.43, Ge5 2.50, Ge20 2.57"}, "loewdin_charges_e": {"Ge4": 0.18, "Ge8": -0.08, "mean of all atoms": 0.03}, "gap_eV": {"r²SCAN+rVV10": 0.98, "HSE06-D3(BJ)": 1.33}, "band_edges_from_the_vacuum_eV": {"r²SCAN+rVV10": {"highest_filled": -5.0, "lowest_empty": -4.02}, "HSE06-D3(BJ)": {"highest_filled": -5.14, "lowest_empty": -3.81}}, "dipole_e_Å": -0.06}, {"state": "the arriving gas", "is": "a molecule of SbCl₃", "lengths_Å": {"Sb83–Cl84": 2.34}, "bonded_neighbours_Å": {"Sb83": "Cl85 2.34, Cl84 2.34, Cl86 2.34", "Cl84": "Sb83 2.34"}, "loewdin_charges_e": {"Sb83": 1.09, "Cl84": -0.29, "mean of all atoms": 0.05}, "homo_lumo_gap_eV": {"r²SCAN+rVV10": 5.18, "HSE06-D3(BJ)": 5.82}}, {"state": "the adsorbed complex", "is": "a minimum off the path, the lowest that was found with the gas whole, which may lie at another site", "energy_eV": -0.57, "lengths_Å": {"Sb83–Cl84": 2.34, "Sb83–Ge4": 3.23, "Sb83–H74": 2.86}, "stiff_vibrations_per_cm": [2031, 2056], "bonded_neighbours_Å": {"Ge4": "Ge16 2.44, Ge7 2.44, Ge8 2.45, Sb83 3.23", "H74": "Ge2 1.55", "Sb83": "Cl84 2.34, Cl86 2.35, Cl85 2.36, Ge4 3.23", "Cl84": "Sb83 2.34"}, "loewdin_charges_e": {"Ge4": 0.08, "H74": -0.05, "Sb83": 1.1, "Cl84": -0.27, "mean of all atoms": 0.03}, "gap_eV": {"r²SCAN+rVV10": 0.8, "HSE06-D3(BJ)": 1.1}, "dipole_e_Å": -0.45, "other_bonds_since_the_reactants": "Ge4–Sb83 formed"}, {"state": "the path's start", "is": "no minimum, but the point from which DFT's free relaxation began, as the potential's search placed it", "energy_eV": -0.28, "lengths_Å": {"Sb83–Ge8": 4.47, "Cl84–Ge4": 3.96, "Sb83–Cl84": 2.36}}, {"state": "the path's end", "is": "a minimum", "energy_eV": -2.04, "lengths_Å": {"Sb83–Ge8": 2.72, "Cl84–Ge4": 2.23, "Sb83–Cl84": 3.56}, "stiff_vibrations_per_cm": [2033, 2077], "bonded_neighbours_Å": {"Ge4": "Cl84 2.23, Ge16 2.43, Ge7 2.44, Ge8 2.45", "Ge8": "Ge4 2.45, Ge5 2.45, Ge20 2.46, Sb83 2.72", "Sb83": "Cl85 2.36, Cl86 2.37, Ge8 2.72", "Cl84": "Ge4 2.23"}, "loewdin_charges_e": {"Ge4": 0.28, "Ge8": -0.07, "Sb83": 0.81, "Cl84": -0.29, "mean of all atoms": 0.03}, "gap_eV": {"r²SCAN+rVV10": 1.99, "HSE06-D3(BJ)": 2.37}, "dipole_e_Å": -0.4}]}, "structures": {"about": "Positions in Å of the reacting groups and the atoms that hold them, with the vacuum along +z. The slab is periodic in its plane, so two bonded atoms may be printed a cell apart. The minima and saddles are r²SCAN+rVV10's.", "the path's start": "Ge4 2.24 4.61 14.87; Ge5 5.95 4.31 15.22; Ge7 0.05 5.65 15.16; Ge8 4.10 5.93 15.69; Ge16 2.04 2.82 13.23; Ge20 3.94 6.98 13.34; Sb83 2.57 5.46 19.86; Cl84 1.96 3.52 18.67; Cl85 1.20 5.09 21.72; Cl86 4.55 4.63 20.80", "the path's end": "Ge4 2.02 4.31 15.05; Ge5 6.00 4.25 15.22; Ge7 -0.02 5.65 15.16; Ge8 4.03 5.70 15.26; Ge16 2.00 2.76 13.19; Ge20 4.01 7.12 13.25; Sb83 3.29 6.39 17.79; Cl84 2.05 3.16 16.96; Cl85 5.01 5.11 18.78; Cl86 4.29 8.49 18.25"}, "run_times": ["relaxations with the learned potential PET-MAD and D3(BJ) (82 atoms): 18 s on 8 vCPUs (Intel Xeon).", "search for the step's paths with the learned potential PET-MAD and D3(BJ) (86 atoms): 2,700 s on 16 vCPUs (AMD EPYC).", "r²SCAN+rVV10 relaxation in our DFT code, with the learned potential PET-MAD choosing the steps, 7 runs (82 to 86 atoms): 68 to 515 s each on 16 vCPUs (AMD EPYC, Intel Xeon).", "r²SCAN+rVV10 single point in our DFT code, with a search for lower electronic states, 9 runs (82 to 86 atoms): 114 to 392 s each on 16 vCPUs (AMD EPYC, AMD EPYC 9755).", "r²SCAN+rVV10 relaxation of a molecule in our DFT code, with the learned potential PET-MAD choosing the steps (4 atoms): 27 s on 8 vCPUs (Intel Xeon).", "r²SCAN+rVV10 single point of a molecule in our DFT code, with a search for lower electronic states (4 atoms): 29 s on 8 vCPUs (AMD EPYC).", "r²SCAN+rVV10 search for saddles and their ends in our DFT code, with the learned potential PET-MAD choosing the steps (86 atoms): 1,664 s on 16 vCPUs (Intel Xeon).", "search for the lowest product with the learned potential PET-MAD and D3(BJ) (86 atoms): 150 s on 16 vCPUs (Intel Xeon).", "rev-vdW-DF2 single point in our DFT code, with a search for lower electronic states, 2 runs (82 to 86 atoms): 169 to 182 s each on 16 vCPUs (AMD EPYC, AMD EPYC 9755).", "RPBE single point in our DFT code, with a search for lower electronic states, 2 runs (82 to 86 atoms): 102 to 160 s each on 16 vCPUs (Intel Xeon, Intel Xeon 6975P-C).", "HSE06-D3(BJ) single point in our DFT code, with a search for lower electronic states (86 atoms): 1,519 s on 16 vCPUs (AMD EPYC 9755).", "ωB97M-V single point in our DFT code, with a search for lower electronic states (86 atoms): 2,361 s on 16 vCPUs (AMD EPYC).", "rev-vdW-DF2 single point of a molecule in our DFT code, with a search for lower electronic states (4 atoms): 31 s on 8 vCPUs (Intel Xeon).", "RPBE single point of a molecule in our DFT code, with a search for lower electronic states (4 atoms): 16 s on 8 vCPUs (Intel Xeon).", "HSE06-D3(BJ) single point of a molecule in our DFT code, with a search for lower electronic states (4 atoms): 40 s on 8 vCPUs (Intel Xeon).", "HSE06-D3(BJ) single point in our DFT code, with a search for lower electronic states (82 atoms): 23 s on one H200.", "rev-vdW-DF2 single points on 2 structures in our DFT code, with a search for lower electronic states (86 atoms): 197 s on 16 vCPUs (AMD EPYC).", "RPBE single points on 2 structures in our DFT code, with a search for lower electronic states (86 atoms): 227 s on 16 vCPUs (AMD EPYC).", "HSE06-D3(BJ) single points on 2 structures in our DFT code, with a search for lower electronic states (86 atoms): 47 s on one H100.", "r²SCAN+rVV10 force constants by finite differences in our DFT code, 3 runs (82 to 86 atoms): 974 to 2,074 s each on 16 vCPUs (AMD EPYC, Intel Xeon).", "r²SCAN+rVV10 force constants by finite differences in our DFT code (4 atoms): 115 s on 8 vCPUs (Intel Xeon).", "single points of a molecule or a capped cluster in HSE06-D3(BJ), ωB97M-V, r²SCAN+rVV10, in a triple-zeta basis, in our DFT code, 4 runs (4 to 22 atoms): 8 to 45 s each on 8 vCPUs (AMD EPYC, Intel Xeon)."]}